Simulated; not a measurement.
{"material": "amorphous LaTaO₄ on GaSb", "family": "amorphous insulators on silicon, germanium and other cubic channels", "design": {"channel": "GaSb", "host": "La", "guest": "Ta", "share": 0.5, "nitrogen": 0}, "what": "one cell of amorphous LaTaO₄", "formula": "La16Ta16O64", "method": "Quenched from the melt with the learned potential PET-MAD, which also gave the vibrations, and relaxed with its cell in r²SCAN (our DFT code). The gap with vibrations is from one snapshot, so its difference from the gap at rest is noisy. A gap is at Γ. It passes over one filled level for every 20 anions, and up to as many empty ones that are spread over fewer than ten atoms. The optical permittivity is from r²SCAN in VASP.", "check_against_measurements": {"summary": "This method failed its check, against internal photoemission from one group on 12 channels and photoemission from seven groups on silicon. Between channels, a change in the insulator's conduction edge over the channel's valence edge was 0.68 eV off (root mean square), where 0.5 was allowed and predicting no change gives 0.70. A change of insulator was 0.69 eV off for electrons, against 0.64, and 0.87 for holes, against 0.92. Without silica, both were about twice as far off as predicting no change. Against internal photoemission, the conduction edges of insulators other than silica lay 0.5 eV too low on silicon, on average, and 0.5 eV too high on germanium. Barriers for holes were 0.7 eV too high on average, and Al₂O₃'s and HfO₂'s on silicon 0.9 to 2.3 eV too high. Nine of the alloy channels weren't compared, SiGe among them. The channel's gap, which the barrier for electrons subtracts, is unchecked, as are the density, the permittivity and the bonds.", "properties": {}}, "caveats": ["By our own rule, a cell is partly crystallised if its cations' strongest Bragg peak is over half a perfect crystal's. Glassy ones have 0.15 to 0.4 of it, and some lie between.", "The hybrid's gaps of these glasses can miss those of real films by about 2 eV either way. Silica's is 9.9 eV against a measured 8.9 (Afanas'ev and Stesmans, 2000)."], "quench_ps": 14.4, "partly_crystallised": false, "density_g_cm3": 6.857, "optical_permittivity_zz": 4.065, "gap_ev": {"r2scan": 4.14, "hse06": 5.193, "dielectric_dependent_pbe0": 5.92, "dielectric_dependent_pbe0_with_vibrations": 5.886}, "cations": {"La": {"anions_around": 7.312, "median_bond_angstrom": 2.513}, "Ta": {"anions_around": 5.625, "median_bond_angstrom": 1.942}}, "largest_force_left_ev_angstrom": 0.02, "structure_from_learned_potential": {"lattice_angstrom": [[11.404, 0.0, 0.0], [0.0, 11.404, 0.0], [0.0, 0.0, 11.404]], "sites_fractional": [["O", 0.9034, 0.5077, 0.5759], ["La", 0.2046, 0.1452, 0.5046], ["O", 0.5169, 0.8379, 0.3427], ["O", 0.8944, 0.0912, 0.2004], ["Ta", 0.3888, 0.2853, 0.892], ["O", 0.4807, 0.5096, 0.4631], ["O", 0.8086, 0.7558, 0.6491], ["Ta", 0.8783, 0.6739, 0.8814], ["O", 0.1647, 0.4878, 0.7067], ["O", 0.3958, 0.9427, 0.1475], ["O", 0.0902, 0.6346, 0.4923], ["O", 0.9818, 0.5222, 0.3122], ["O", 0.2547, 0.9355, 0.5004], ["O", 0.7211, 0.7172, 0.9057], ["La", 0.727, 0.8561, 0.4548], ["La", 0.8758, 0.3799, 0.9881], ["O", 0.991, 0.6509, 0.7545], ["O", 0.7895, 0.5123, 0.8105], ["Ta", 0.1883, 0.7866, 0.5012], ["O", 0.4411, 0.5281, 0.6945], ["O", 0.3141, 0.3527, 0.5393], ["O", 0.8724, 0.2797, 0.3474], ["Ta", 0.7792, 0.3741, 0.7082], ["Ta", 0.8551, 0.1563, 0.4695], ["La", 0.2978, 0.6325, 0.8143], ["O", 0.7095, 0.1264, 0.395], ["O", 0.1151, 0.6449, 0.1704], ["O", 0.5075, 0.3293, 0.2092], ["O", 0.6297, 0.0142, 0.047], ["O", 0.5727, 0.5161, 0.042], ["O", 0.3742, 0.1375, 0.3951], ["O", 0.8944, 0.7579, 0.1898], ["Ta", 0.4587, 0.3948, 0.5967], ["La", 0.1452, 0.4433, 0.1397], ["O", 0.5267, 0.2391, 0.9714], ["Ta", 0.2322, 0.0651, 0.8217], ["O", 0.4494, 0.296, 0.7403], ["O", 0.3193, 0.7296, 0.9916], ["Ta", 0.6569, 0.1205, 0.9056], ["Ta", 0.9459, 0.6703, 0.5919], ["O", 0.2241, 0.2562, 0.8299], ["O", 0.2793, 0.7371, 0.6286], ["O", 0.07, 0.0613, 0.8136], ["O", 0.0902, 0.2805, 0.6218], ["Ta", 0.5619, 0.9183, 0.2071], ["O", 0.7233, 0.9109, 0.2518], ["O", 0.55, 0.2705, 0.5087], ["O", 0.0016, 0.2981, 0.1297], ["Ta", 0.0023, 0.689, 0.2882], ["La", 0.1241, 0.435, 0.49], ["Ta", 0.5343, 0.1274, 0.4323], ["O", 0.3117, 0.3189, 0.0724], ["O", 0.5567, 0.0003, 0.5286], ["Ta", 0.1003, 0.3589, 0.7773], ["O", 0.5595, 0.7377, 0.5503], ["La", 0.4567, 0.8852, 0.9471], ["Ta", 0.0256, 0.1854, 0.2508], ["O", 0.7922, 0.03, 0.871], ["La", 0.9242, 0.947, 0.7368], ["O", 0.5446, 0.0884, 0.2612], ["La", 0.349, 0.1448, 0.1767], ["La", 0.7064, 0.6347, 0.1245], ["O", 0.5625, 0.7865, 0.1063], ["O", 0.7015, 0.2636, 0.7959], ["Ta", 0.4451, 0.4363, 0.103], ["La", 0.7933, 0.4769, 0.3885], ["O", 0.2788, 0.9095, 0.8227], ["La", 0.6185, 0.6339, 0.7348], ["La", 0.8418, 0.9468, 0.0766], ["La", 0.703, 0.2363, 0.2016], ["O", 0.934, 0.8259, 0.9138], ["O", 0.6341, 0.6357, 0.3306], ["O", 0.0831, 0.424, 0.9355], ["O", 0.8386, 0.0092, 0.5524], ["La", 0.4141, 0.9032, 0.6471], ["O", 0.8753, 0.7033, 0.4276], ["O", 0.4717, 0.7585, 0.788], ["Ta", 0.4947, 0.6647, 0.419], ["O", 0.8986, 0.5889, 0.0159], ["O", 0.0441, 0.8252, 0.5896], ["O", 0.1486, 0.0933, 0.2011], ["O", 0.5482, 0.0346, 0.8168], ["La", 0.2885, 0.7524, 0.1836], ["O", 0.3335, 0.1104, 0.9497], ["O", 0.3032, 0.0896, 0.6772], ["O", 0.1163, 0.8046, 0.3367], ["O", 0.7631, 0.2126, 0.0182], ["O", 0.3874, 0.448, 0.9222], ["O", 0.1393, 0.3022, 0.3257], ["O", 0.8304, 0.2705, 0.5809], ["O", 0.9322, 0.3333, 0.7866], ["O", 0.3306, 0.7042, 0.3969], ["O", 0.6559, 0.4475, 0.6222], ["O", 0.3498, 0.54, 0.1839], ["O", 0.7619, 0.439, 0.1914], ["O", 0.0115, 0.1153, 0.4196]]}, "structure_after_r2scan": {"lattice_angstrom": [[11.38, 0.008, 0.101], [0.008, 11.279, 0.031], [0.101, 0.031, 11.587]], "sites_fractional": [["O", 0.9004, 0.5104, 0.5817], ["La", 0.2069, 0.144, 0.5047], ["O", 0.5135, 0.8447, 0.3455], ["O", 0.8971, 0.0881, 0.2085], ["Ta", 0.3911, 0.2837, 0.8862], ["O", 0.4926, 0.5125, 0.4644], ["O", 0.7985, 0.7598, 0.6336], ["Ta", 0.8759, 0.6711, 0.8905], ["O", 0.1614, 0.4951, 0.707], ["O", 0.3922, 0.9458, 0.1477], ["O", 0.0901, 0.6343, 0.4962], ["O", 0.9823, 0.523, 0.3164], ["O", 0.2586, 0.9365, 0.4967], ["O", 0.7209, 0.7205, 0.9055], ["La", 0.7266, 0.8623, 0.4517], ["La", 0.8746, 0.369, 0.979], ["O", 0.9768, 0.6706, 0.7527], ["O", 0.792, 0.514, 0.8107], ["Ta", 0.1906, 0.7869, 0.4988], ["O", 0.44, 0.5298, 0.6911], ["O", 0.3191, 0.3551, 0.5384], ["O", 0.8682, 0.2808, 0.3528], ["Ta", 0.7814, 0.3751, 0.7099], ["Ta", 0.8553, 0.1544, 0.4736], ["La", 0.2975, 0.6367, 0.8119], ["O", 0.7153, 0.1102, 0.3967], ["O", 0.1177, 0.643, 0.1693], ["O", 0.5031, 0.322, 0.2], ["O", 0.623, 0.0059, 0.0438], ["O", 0.5811, 0.5101, 0.0408], ["O", 0.3752, 0.141, 0.3928], ["O", 0.8967, 0.7557, 0.1881], ["Ta", 0.4636, 0.397, 0.5952], ["La", 0.1421, 0.4421, 0.1346], ["O", 0.5268, 0.2373, 0.9669], ["Ta", 0.2292, 0.0639, 0.8217], ["O", 0.4546, 0.2941, 0.7359], ["O", 0.3156, 0.7292, 0.9905], ["Ta", 0.6562, 0.1169, 0.9077], ["Ta", 0.9426, 0.6755, 0.5878], ["O", 0.2271, 0.2571, 0.8243], ["O", 0.279, 0.7389, 0.6267], ["O", 0.0667, 0.0575, 0.8156], ["O", 0.0945, 0.2831, 0.6201], ["Ta", 0.5586, 0.9159, 0.2044], ["O", 0.7203, 0.9, 0.2399], ["O", 0.5564, 0.2738, 0.498], ["O", 0.9916, 0.3004, 0.133], ["Ta", 0.0031, 0.6893, 0.2862], ["La", 0.1274, 0.4368, 0.487], ["Ta", 0.5351, 0.1274, 0.4287], ["O", 0.3103, 0.3189, 0.0641], ["O", 0.5531, 0.0047, 0.5314], ["Ta", 0.1029, 0.3605, 0.7736], ["O", 0.5554, 0.7445, 0.5528], ["La", 0.4532, 0.885, 0.9486], ["Ta", 0.0257, 0.1878, 0.2527], ["O", 0.7927, 0.0263, 0.8714], ["La", 0.9231, 0.937, 0.7404], ["O", 0.5486, 0.0878, 0.2612], ["La", 0.3508, 0.1484, 0.1771], ["La", 0.7038, 0.6344, 0.1335], ["O", 0.5456, 0.7764, 0.1138], ["O", 0.7095, 0.2649, 0.8068], ["Ta", 0.447, 0.4328, 0.0945], ["La", 0.7898, 0.4791, 0.3974], ["O", 0.2782, 0.907, 0.8225], ["La", 0.6213, 0.6381, 0.7327], ["La", 0.8434, 0.9523, 0.0757], ["La", 0.7087, 0.238, 0.2096], ["O", 0.9346, 0.8217, 0.9291], ["O", 0.6418, 0.6483, 0.3385], ["O", 0.0823, 0.4199, 0.9321], ["O", 0.8438, 0.0091, 0.5606], ["La", 0.4132, 0.9047, 0.6482], ["O", 0.8801, 0.709, 0.4261], ["O", 0.4727, 0.7586, 0.7897], ["Ta", 0.4968, 0.6714, 0.4223], ["O", 0.8914, 0.5767, 0.0203], ["O", 0.0445, 0.8293, 0.5849], ["O", 0.1487, 0.0986, 0.1972], ["O", 0.5501, 0.0336, 0.8181], ["La", 0.2933, 0.7478, 0.1826], ["O", 0.3327, 0.1091, 0.9448], ["O", 0.2982, 0.0876, 0.6766], ["O", 0.119, 0.802, 0.3368], ["O", 0.7641, 0.1997, 0.0274], ["O", 0.3941, 0.4483, 0.9166], ["O", 0.1399, 0.3075, 0.3203], ["O", 0.8264, 0.2697, 0.5833], ["O", 0.9355, 0.3324, 0.7827], ["O", 0.3304, 0.7006, 0.3982], ["O", 0.6549, 0.4459, 0.6284], ["O", 0.3529, 0.5367, 0.1783], ["O", 0.7497, 0.4431, 0.21], ["O", 0.0135, 0.1194, 0.4204]]}, "run_times": ["r²SCAN and HSE06 on the channel's crystal in our DFT code (8 atoms): 64 s on 16 vCPUs (AMD EPYC).", "melt, quench and vibrations of the glass with PET-MAD, 6 runs (96 atoms): 707 to 2,110 s each on 4 vCPUs (AMD EPYC, Intel Xeon).", "r²SCAN relaxation of the glass in our DFT code, 6 runs (96 atoms): 249 to 568 s each on 16 vCPUs (AMD EPYC).", "levels of the glass in our DFT code, once with HSE06 and twice with dielectric-dependent PBE0, 6 runs (96 atoms): 239 to 573 s each on 16 vCPUs (AMD EPYC, Intel Xeon).", "melt and quench of the insulator on the channel with PET-MAD, 10 runs (244 atoms): 718 to 1,543 s each on 16 vCPUs (AMD EPYC, Intel Xeon).", "r²SCAN relaxation of the stack in our DFT code, 10 runs (244 atoms): 389 to 604 s each on 16 vCPUs (AMD EPYC, Intel Xeon)."]}